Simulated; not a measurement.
{"formula": "Cu3PS4", "space_group": "Pmn2_1", "property": "point defect", "of": {"defect": "Er on Cu's site", "site": ["Cu", "2a", 0, 0.1514, 0]}, "method": {"name": "r²SCAN supercell at one k-point, searched from several starting structures in PBEsol, corrected for its size, and set against HSE06's band edges, with the 4f electrons of Er held in the core, as many as Er³⁺ has", "program": "VASP 6.6.1, with our DFT code for the band edges and the permittivity, and pydefect 0.10.1 for the correction", "known_error": "This sort of defect wasn't checked systematically, but donors' levels deeper than 0.1 eV were 0.4 eV from measured ones on average, and anion vacancies' 0.6 eV; any level at which the 4f shell of Er gains or loses an electron is missing, and so is any charge that needs one; formation energies were 0.5 eV off for Schottky and Frenkel pairs, nearly all in halides, and a like calculation of neutral oxygen vacancies was 0.8 eV off."}, "notes": ["The 4f electrons of Er are held in the core, so any band edge, level or trapping that they would bring is left out.", "The remaining notes are on the crystal's structure and ground state.", "r²SCAN puts Cu's and Ag's filled d levels too high, so such a compound's gap is typically 0.6 to 1.1 eV too narrow, and can close."], "caution": "Some of these results are doubtful; see the notes after them.", "values": {"host_band_gap_eV": 2.24, "stable_charges": [2, 1, 0, -2], "transition_levels": [{"charges": "+2/+1", "above_valence_band_eV": 1.2, "below_conduction_band_eV": 1.05}, {"charges": "+1/0", "above_valence_band_eV": 1.31, "below_conduction_band_eV": 0.93}, {"charges": "0/-2", "above_valence_band_eV": 1.76, "below_conduction_band_eV": 0.48}], "formation_energy_with_fermi_level_at_valence_band_top_eV": {"+2": 1.22, "+1": 2.41, "0": 3.73, "-1": 5.88, "-2": 7.25}, "formation_energy_with_fermi_level_in_mid_gap_eV": 3.46, "growth_for_these_energies": {"favours_the_defect": "most", "chemical_potentials_from_elements_at_0_K_eV": {"Er": -5.24, "Cu": -0.26}, "in_equilibrium_with": ["solid Cu₂P₇ from the Materials Project", "solid CuP₂ from the Materials Project", "solid Er₂S₃ (structure by analogy)"]}, "unpaired_electrons_outside_4f_shells": {"+2": 0, "+1": 1, "0": 0, "-2": 0}, "capture_of_a_carrier": {"charge_before": 1, "captures": "hole", "zero_phonon_line_eV": 1.2, "relaxation_energy_eV": 0.31, "mean_phonon_energy_meV": 33, "huang_rhys_factor": 9.5, "classical_barrier_to_nonradiative_capture_eV": 0.62, "emission_peak_if_radiative_eV": 0.88, "emission_width_at_300_K_eV": 0.32}}, "structure": {"cell": {"a": 7.22, "b": 6.291, "c": 6.038}, "sites": [["Cu", "2a", 0, 0.1514, 0], ["Cu", "4b", 0.2471, 0.3248, 0.4924], ["P", "2a", 0, 0.8256, 0.5027], ["S", "2a", 0, 0.1355, 0.6231], ["S", "2a", 0, 0.8213, 0.158], ["S", "4b", 0.2372, 0.668, 0.6183]], "relaxed_in": "r²SCAN", "starting_structure": "a measured one from the Crystallography Open Database"}, "ground_state": {"method": "r²SCAN", "program": "our DFT code", "energy_above_hull_meV_per_atom": 0, "magnetic_order": "none"}, "notes_on_the_results": {"notes": ["Charges from +2 to −2 were calculated, in a supercell of 64 atoms whose images lie 11.3 Å apart. There, at one mean-value k-point, away from Γ, VASP relaxed 20 defect structures with PBEsol, and then, with r²SCAN, the best at each charge that the defect held. A relaxation stops, often at its first step in the second functional, once it is predicted to gain under 4 meV more in the first or 8 meV in the second, and that gain is counted. One that runs out of steps may have up to 50 meV left. The size correction (after Kumagai and Oba) uses a static permittivity of 9.6 to 10.2 by axis. Of two sites it is on the one that is lowest at a charge of +2, by 0.31 eV in PBEsol. Its other charges were started only there, and on another site its levels may differ.", "Aligned by the mean electrostatic potential, HSE06's valence-band top lies 0.69 eV below r²SCAN's, and its conduction-band bottom 0.15 eV above r²SCAN's, whose gap is 1.40 eV with the supercell's settings. Unless it is said below, a deep level stays put while those edges move, so its depth changes by that edge's shift.", "The level (0/−2) takes more than one electron at once (negative U), and there the charge −1 lies 0.39 eV higher.", "At a charge of +2, it has 5 S at 2.55 to 2.99 Å, where Cu had 4 S at 2.28 to 2.32 Å, and lies 0.6 Å off the site. At a charge of +1, with one unpaired electron and 60% of the atoms' spin on one P, one Er and two S, it has 5 S at 2.53 to 2.85 Å, where Cu had 4 S at 2.28 to 2.32 Å, and lies 0.6 Å off the site. At a charge of 0, it has 5 S at 2.50 to 2.94 Å, where Cu had 4 S at 2.28 to 2.32 Å, and lies 0.8 Å off the site. At a charge of −2, it has 4 S at 2.48 to 2.75 Å and 1 P at 2.82 Å, where Cu had 4 S at 2.28 to 2.32 Å, and lies 0.8 Å off the site, and one S atom has moved 1.2 Å away from the defect's site.", "At a charge of +1 the defect can capture a hole from the valence-band top, which frees 1.20 eV. The atoms then move, by 2.2 amu^½ Å in mass-weighted distance, and give 0.31 eV to phonons, so the emission peaks at 0.88 eV. By the forces that set off that motion, the phonons' mean energy is 33 meV, and so the Huang–Rhys factor is 9.5. That makes the band 0.24 eV wide at half its height in the cold, and 0.32 eV at 300 K. The two states' parabolas cross 0.62 eV up, which is the classical barrier to capture without light. Any error in HSE06's gap passes into these energies. Stiff modes rule the phonons' mean energy, so the Huang–Rhys factor is a lower bound. This isn't the light of a transition within Er's own d or f shells, which wasn't calculated. In our tests in GaN, this method's emission peaks were 0.15 to 0.9 eV too low.", "These further numbers aren't settled. At a charge of +1 the search for a trapped electron found one that is bound by 1.22 eV, but only 15% of it lies on its leading atom. The distortion that traps the electron costs 0.69 eV, so that its light would peak at 0.33 eV.", "The charge +1 is stable by only 0.06 eV, which is within this method's error, so it may not be stable at all. Only the nearest neighbours are listed, so longer bonds may be left out."]}, "run_times": {"this_property": ["Our DFT code, r²SCAN single point (16 atoms, 36 k-points): 8 s on 4 vCPUs (AMD EPYC).", "Our DFT code, HSE06 single point with band energies (16 atoms, 54 k-points, bands at 3 k-points): 85 s on 16 vCPUs (AMD EPYC).", "Our DFT code, r²SCAN single point with band energies (16 atoms, 64 k-points, bands at 4 k-points): 13 s on 4 vCPUs (AMD EPYC).", "Our DFT code, r²SCAN DFPT Γ-point phonons, permittivity and Born charges with their ground state (16 atoms, 96 k-points, further k-points of its own for the field's response): 80 s on 16 vCPUs (AMD EPYC).", "pydefect, finite-size charge corrections, 27 runs: 2 to 3 s each on 4 vCPUs, summing to 66 s.", "Its runs, timed or not, include those on the perfect crystal, and any on an element, but not those behind its hull of competing phases."]}}